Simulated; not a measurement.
{"title": "First ligand exchange, on β-Si₃N₄(0001) with 6.0 NH₂ and 6.0 NH per nm²: AlMe₂(OiPr) monomer binds at N–H and loses OiPr as iPrOH", "sort": "first ligand exchange", "process": "Steps of this sort occur in a precursor's half-cycle of atomic layer deposition. These molecules and this surface are one of many combinations that were calculated for comparison, and need not be a working process.", "equation": "N–H* + AlMe₂(OiPr) → N–AlMe₂* + iPrOH", "notation": "A star marks what is bound to the surface. Me is methyl and OiPr is isopropoxo. AlMe₂(OiPr) arrives as a monomer. Such compounds can form dimers or chains, and the energies leave out what it takes to part those.", "surface": "β-Si₃N₄(0001) with 6.0 NH₂ and 6.0 NH per nm²", "molecules": ["AlMe₂(OiPr), isopropoxodimethylaluminium (DMAI)", "iPrOH, isopropanol"], "series": [{"series": "on several surfaces: AlMe₂(OiPr) monomer binds at X–H and loses OiPr as iPrOH", "what_changes": "the surface", "here": "β-Si₃N₄(0001) with 6.0 NH₂ and 6.0 NH per nm²"}, {"series": "on β-Si₃N₄(0001) with 6.0 NH₂ and 6.0 NH per nm²: AlMe₂L binds at N–H and loses L as HL", "what_changes": "the ligand L", "here": "OiPr (monomer)"}, {"series": "on β-Si₃N₄(0001) with 6.0 NH₂ and 6.0 NH per nm²: a precursor of Al binds at N–H and loses OiPr as iPrOH", "what_changes": "the rest of the precursor", "here": "AlMe₂(OiPr) monomer"}, {"series": "on β-Si₃N₄(0001) with 6.0 NH₂ and 6.0 NH per nm²: AlMe₂(OiPr) monomer binds at N–H and loses L as HL", "what_changes": "which ligand L reacts", "here": "OiPr"}], "method": {"slab": "The slab was cut from the bulk crystal, with five atomic planes. Its lowest layers are held at the bulk's places, and their cut bonds are capped with H. Its top was annealed with the learned potential PET-MAD-S 1.6, and r²SCAN+rVV10 then chose among several forms. The cell has r²SCAN+rVV10's own lattice constants. The crystal's own narrow channels run straight through the slab, to its held back. For this record DFT relaxed all but the 60 held atoms of the slab's 159 (Si₄₅N₆₉H₄₅), in a periodic cell of 13.16 by 13.16 Å at 120° (1.50 nm²) that is 27.5 Å high. Any DFT that went into making the slab beforehand, as for its lattice constants, was done in our DFT code, another plane-wave PAW code.", "dft": "Plane-wave PAW DFT in VASP 6.6.1, with a cutoff of 500 eV, the Γ point alone, Gaussian smearing of 0.01 eV and a dipole correction. Each gas is one molecule in a box, at the same cutoff. The PAW datasets are VASP's Al, C_GW_new, H_GW, N_GW_new, O_GW_new and Si, whose projectors are applied in real space on slabs. Structures were converged on r²SCAN+rVV10's own forces, to 0.03 eV/Å unless a doubt says otherwise, by our optimiser, in which a learned potential only chooses the next point. Each energy is then a single point from a fresh start, with its total moment held at a whole number. Where a closed shell on a slab had orbitals that polarise easily, or a narrow gap, a start with opposed moments was tried too, and a triplet if that won, if the gap was narrow or, in r²SCAN+rVV10, if one atom had filled and empty levels close together. A molecule with a small gap was tried at other total moments. Other methods began from r²SCAN+rVV10's moments, and on a slab kept an open shell's total. The lowest state is given, and that search can miss a lower one. The values in HSE06-D3(BJ), rev-vdW-DF2 and RPBE are such single points on r²SCAN+rVV10's structures, and not those methods' own minima or saddles. RPBE has no dispersion term, so can put a state that dispersion binds, as it does a large adsorbed molecule, far too high. Short launches in RPBE start each run, seed its spins, and print the charges of r²SCAN+rVV10's orbitals, which they then hold still. Their energies and forces, of which VASP can warn, aren't used.", "search": "Paths were searched with the potential PET-MAD (PET-MAD-S 1.6, learned from r²SCAN without spin), with D3(BJ) added. From 9 choices of reacting atoms it relaxed 224 poses with the bonds half made, tried to climb from 32 of them to saddles, and drove the bonds from 20 other starts, and found 35 paths, repeats included. The choices were of these sorts: at an NH₂ bonded to one Si, with that group's own hydrogen; at an NH bonded to two Si, with that group's own hydrogen; at an NH₂ bonded to one Si, with the proton of a neighbour, an NH bonded to two Si; at an NH bonded to two Si, with the proton of a neighbour, an NH₂ bonded to one Si; at an NH bonded to two Si, with that group's own hydrogen, from a start that also touches an NH₂ bonded to one Si; at an NH₂ bonded to one Si, with that group's own hydrogen, from a start that also touches an NH bonded to two Si; at an NH₂ bonded to one Si, with that group's own hydrogen, from a start that also touches an NH₂ bonded to one Si. A second learned potential made 192 further searches for saddles and relaxed 200 poses of the adsorbed gas. The path that is given began as the second potential's proposal. 9 of the lowest paths were then tried in DFT. The record gives one that runs downhill from the gas if there is one, and otherwise the lowest, preferring those without side reactions. Each saddle has a negative curvature in DFT, and was followed down on both sides. A lower path, or another reaction altogether, may exist. Any barrier between the gas and the path's start wasn't searched for in DFT.", "clusters": "A value “on a cluster” is the slab's in HSE06-D3(BJ), plus the named method's less HSE06-D3(BJ)'s on C5H22AlN3OSi2, which is cut from each structure around the reacting atoms, with H on its 5 cut bonds. A gas is its own cluster. Those runs are PySCF's, all-electron and scalar-relativistic (X2C), with density fitting and no counterpoise correction. The functionals are in x2c-TZVPPall with added diffuse functions, and the VV10 and rVV10 terms are evaluated on densities that were converged without them. Whatever the cluster leaves out, such as most of a molecule's binding by dispersion, stays the hybrid's. As a test of the cut, the change from r²SCAN+rVV10 to HSE06-D3(BJ) in the barrier differs by 0.03 eV between cluster and slab, or 2% of that value. In six other cases, ωB97M-V's values on a cluster lay a mean 0.07 eV (6%) from its values on the whole slab in our DFT code, mostly binding more, and 0.19 eV (25%) for one adsorption.", "zero_point_terms": "They are harmonic, from the vibrations of 16 atoms at and around the reacting bonds, with all the others held. Each is for r²SCAN+rVV10's own states, and needn't suit a method whose value is between others. None is given for a value whose free molecule isn't wholly among those atoms. DFT's are from central differences of 0.03 Å, which soften the turning of an X–H, so that a free H₂'s or HF's reads up to about 200i cm⁻¹. "}, "known_errors": ["This sort of step missed our check against measurements. Against 4 measured apparent activation energies, of silanes with silica's OH and of water with Al–CH₃, with zero-point terms added, r²SCAN+rVV10 was off by 0.27 eV on average (31% of their mean size), and too low in 2. On the same structures the error was 0.26 eV (30%) in HSE06-D3(BJ), 0.28 eV (33%) in rev-vdW-DF2, 0.48 eV (56%) in RPBE. Of 5 differences over 0.3 eV between those cases, r²SCAN+rVV10 had the right sign in 3, and was off by 0.45 eV (55%) on average. One reference was measured in supercritical CO₂, and one is our slope through two measured rates. No barrier of a metal precursor, or on a nitride, was checked. As a rough test of energies, one molecule's ligand exchanges in r²SCAN+rVV10 released this share of a whole cycle's measured heat, which includes the film's condensation: 72% for Al₂O₃. These checks, and any counts of repeated searches, are from calculations in our DFT code, another code. On our DFT code's structures for 81 cases, VASP's barriers and energies differed from that code's by a mean 0.016 eV in r²SCAN+rVV10 (1.4% of their mean size), by 0.009 eV or less in HSE06-D3(BJ) and RPBE (under 1%), and by 0.031 eV in rev-vdW-DF2 (3%). In the 38 quickest of 64 cases that were repeated whole, r²SCAN+rVV10's values differed by a median 0.013 eV (1%). But three of those searches ended with another path or site, and had values up to fourfold, or 1.5 eV, apart.", "In 97 random steps of this kind, searched with one potential, a second search with twice the tries found a path more than 0.1 eV lower, or one with no barrier, in 16, where barriers averaged 0.9 eV. Three slower ones hadn't ended, and neither search can find a mechanism that wasn't among its routes.", "In our DFT code, a finer k-mesh moved barriers and reaction energies by under 0.01 eV on average (under 1%), and by 0.17 eV at most.", "Energies are electronic ones, extrapolated to no smearing, with no zero-point, thermal or entropy terms and no spin–orbit coupling. They hold for this slab and coverage, and the slab's size wasn't varied for this case."], "reacting_bonds": {"site_and_mechanism": "at an NH₂ bonded to one Si, with that group's own hydrogen", "bonds_to_form": ["H137–O172", "Al160–N134"], "bonds_to_break": ["N134–H137"], "bonds_free_to_break_or_stay": ["Al160–O172"]}, "outcome": "One saddle was found on the path. The path's largest rise is from the adsorbed complex to the products apart.", "values": [{"quantity": "barrier", "definition": "The energy of the saddle less that of the adsorbed complex. The path itself starts 0.18 eV above the latter, and no barrier between those two was calculated.", "eV": {"r²SCAN+rVV10": 1.12, "HSE06-D3(BJ)": 1.09, "rev-vdW-DF2": 1.02, "RPBE": 0.94, "ωB97M-V on a cluster": 1.18}, "agreement": "The slab's 3 methods with dispersion span 0.10 eV, or 9% of r²SCAN+rVV10's value.", "zero_point_term_to_add_eV": {"r²SCAN+rVV10": -0.09}}, {"quantity": "saddle's energy from the gas", "definition": "The energy of the saddle less that of the reactants apart. It's negative where the saddle lies below the gas's level.", "eV": {"r²SCAN+rVV10": -0.76, "HSE06-D3(BJ)": -0.8, "rev-vdW-DF2": -0.62, "RPBE": 0.53, "ωB97M-V on a cluster": -0.68}, "agreement": "The slab's 3 methods with dispersion agree on the sign, and span 0.18 eV, or 24% of r²SCAN+rVV10's value. RPBE, without dispersion, has the opposite sign to r²SCAN+rVV10."}, {"quantity": "reverse barrier", "definition": "The energy of the saddle less that of the path's end.", "eV": {"r²SCAN+rVV10": 0.31, "HSE06-D3(BJ)": 0.31, "rev-vdW-DF2": 0.27, "RPBE": 0.29, "ωB97M-V on a cluster": 0.42}, "agreement": "The slab's 3 methods with dispersion span 0.04 eV, or 13% of r²SCAN+rVV10's value.", "zero_point_term_to_add_eV": {"r²SCAN+rVV10": -0.1}}, {"quantity": "largest rise", "definition": "Each method's own largest rise from one state to a later one, between the reactants and the products, among the states that it calculated. In r²SCAN+rVV10 it's from the adsorbed complex to the products apart.", "eV": {"r²SCAN+rVV10": 2.11, "HSE06-D3(BJ)": 1.97, "rev-vdW-DF2": 1.88, "RPBE": 0.97, "ωB97M-V on a cluster": 1.98}, "agreement": "The slab's 3 methods with dispersion span 0.23 eV, or 11% of r²SCAN+rVV10's value."}, {"quantity": "adsorption energy", "definition": "The energy of the adsorbed complex less that of the reactants apart. It's negative where the gas binds, before it reacts. Only places near the reacting sites were searched.", "eV": {"r²SCAN+rVV10": -1.87, "HSE06-D3(BJ)": -1.89, "rev-vdW-DF2": -1.64, "RPBE": -0.41, "ωB97M-V on a cluster": -1.86}, "agreement": "The slab's 3 methods with dispersion agree on the sign, and span 0.25 eV, or 13% of r²SCAN+rVV10's value. RPBE, without dispersion, has the same sign as r²SCAN+rVV10."}, {"quantity": "reaction energy", "definition": "The energy of the products apart less that of the reactants apart. It's negative where the step releases energy. The surface after was relaxed from this path's end, and may not be in its lowest form.", "eV": {"r²SCAN+rVV10": 0.24, "HSE06-D3(BJ)": 0.08, "rev-vdW-DF2": 0.24, "RPBE": 0.56, "ωB97M-V on a cluster": 0.13}, "agreement": "The slab's 3 methods with dispersion agree on the sign, and span 0.16 eV, or 67% of r²SCAN+rVV10's value. RPBE, without dispersion, has the same sign as r²SCAN+rVV10."}, {"quantity": "reaction energy to the lowest product found", "definition": "The same equation's energy, to the lowest product of a separate search over sites and conformers, which a learned potential proposed and DFT relaxed. No path to that product was calculated. This case's series take this value. Its route or site, before it relaxed: at an NH bonded to two Si, with that group's own hydrogen, from a start that also touches an NH₂ bonded to one Si. In it N101 is bonded to Si65, Si89 and Al160; N153 is bonded to H156, H159, Si93 and Al160; Al160 is bonded to N101, C165, C161, N153 and N134. It's the lower of the two in r²SCAN+rVV10, but in RPBE the product of the plain reaction energy lies lower.", "eV": {"r²SCAN+rVV10": -0.22, "HSE06-D3(BJ)": -0.35, "rev-vdW-DF2": -0.08, "RPBE": 0.76}, "agreement": "The slab's 3 methods with dispersion agree on the sign, and span 0.27 eV, or 123% of r²SCAN+rVV10's value. RPBE, without dispersion, has the opposite sign to r²SCAN+rVV10."}, {"quantity": "reaction energy before anything leaves", "definition": "The energy of the path's end less that of the reactants apart.", "eV": {"r²SCAN+rVV10": -1.07, "HSE06-D3(BJ)": -1.11, "rev-vdW-DF2": -0.89, "RPBE": 0.24, "ωB97M-V on a cluster": -1.11}, "agreement": "The slab's 3 methods with dispersion agree on the sign, and span 0.22 eV, or 21% of r²SCAN+rVV10's value. RPBE, without dispersion, has the opposite sign to r²SCAN+rVV10."}, {"quantity": "desorption energy of what leaves", "definition": "The energy of the products apart less that of the path's end. It includes the surface's relaxation afterwards, and no barrier to it was searched for.", "eV": {"r²SCAN+rVV10": 1.31, "HSE06-D3(BJ)": 1.19, "rev-vdW-DF2": 1.13, "RPBE": 0.32, "ωB97M-V on a cluster": 1.23}, "agreement": "The slab's 3 methods with dispersion agree on the sign, and span 0.18 eV, or 14% of r²SCAN+rVV10's value. RPBE, without dispersion, has the same sign as r²SCAN+rVV10."}], "rate_constants": {"about": "log₁₀ of rates in s⁻¹ over one saddle at one site, by harmonic transition-state theory. Each takes its method's energies, and r²SCAN+rVV10's quantum vibrations of the atoms that the zero-point terms cover, with those under 50 cm⁻¹ raised to that. The spread is that of the methods with dispersion. It isn't the whole error, since tunnelling, other paths, anharmonic motion and the other atoms' entropy are left out. None is given where a barrier is too low for the theory, or from a molecule that the method binds by under 3kT. They haven't been checked against measurements, and aren't rates of growth or etching.", "tables": [{"of": "From the adsorbed complex over the saddle. The molecule can desorb instead, so this doesn't rank gases by how readily they react. The products lie above this saddle, so the whole step can be far slower.", "rates": [{"celsius": 100, "log10_per_second": {"r²SCAN+rVV10": -1.1, "HSE06-D3(BJ)": -0.8, "rev-vdW-DF2": 0.2, "RPBE": 1.3, "ωB97M-V on a cluster": -1.9}, "spread_in_decades": 2.1}, {"celsius": 200, "log10_per_second": {"r²SCAN+rVV10": 1.8, "HSE06-D3(BJ)": 2.1, "rev-vdW-DF2": 2.9, "RPBE": 3.7, "ωB97M-V on a cluster": 1.2}, "spread_in_decades": 1.7}, {"celsius": 300, "log10_per_second": {"r²SCAN+rVV10": 3.7, "HSE06-D3(BJ)": 4.0, "rev-vdW-DF2": 4.6, "RPBE": 5.3, "ωB97M-V on a cluster": 3.2}, "spread_in_decades": 1.4}, {"celsius": 400, "log10_per_second": {"r²SCAN+rVV10": 5.1, "HSE06-D3(BJ)": 5.3, "rev-vdW-DF2": 5.8, "RPBE": 6.4, "ωB97M-V on a cluster": 4.6}, "spread_in_decades": 1.2}]}, {"of": "Backwards from the path's end over the saddle. The molecule can desorb instead, so this doesn't rank gases by how readily they react.", "rates": [{"celsius": 100, "log10_per_second": {"r²SCAN+rVV10": 9.9, "HSE06-D3(BJ)": 9.9, "rev-vdW-DF2": 10.5, "RPBE": 10.2, "ωB97M-V on a cluster": 8.4}, "spread_in_decades": 2.1}, {"celsius": 200, "log10_per_second": {"r²SCAN+rVV10": 10.5, "HSE06-D3(BJ)": 10.5, "rev-vdW-DF2": 11.0, "RPBE": 10.8, "ωB97M-V on a cluster": 9.3}, "spread_in_decades": 1.7}, {"celsius": 300, "log10_per_second": {"r²SCAN+rVV10": 10.9, "HSE06-D3(BJ)": 10.9, "rev-vdW-DF2": 11.3, "RPBE": 11.1, "ωB97M-V on a cluster": 9.9}, "spread_in_decades": 1.4}, {"celsius": 400, "log10_per_second": {"r²SCAN+rVV10": 11.2, "HSE06-D3(BJ)": 11.2, "rev-vdW-DF2": 11.5, "RPBE": 11.4, "ωB97M-V on a cluster": 10.4}, "spread_in_decades": 1.1}]}]}, "notes": ["HSE06-D3(BJ)'s exact exchange is on VASP's coarser grid (PRECFOCK = Fast). "], "states": {"about": "All of these are r²SCAN+rVV10's, unless a key names another method. An atom's number is its place in the cell, and a bonded neighbour is any atom within about 1.3 times the sum of the covalent radii, which at a saddle can be a mere contact. Energies count from the surface before the step, with any arriving gas far away. An imaginary wavenumber is from DFT's curvature along a direction that the optimiser's model gave, so its size is roughly a lower limit. Stiff vibrations are the harmonic ones above 1300 cm⁻¹, of the atoms around the reacting bonds alone. A slab's gap and edges are those of the whole thin slab at its k-points, surface states and underside included, so they aren't the material's own. Where a molecule has no bound empty level, its LUMO is a state of its box. The dipole is the whole cell's, and is positive where its positive end is on top. Bader's charges are from VASP's smooth valence density, in basins that critic2 found, and in tests lay up to 0.23 e from those of our DFT code (about 6% of Si's, and 10% of H's). ", "in_order": [{"state": "the surface before the step", "is": "a minimum", "lengths_Å": {"N134–H137": 1.01}, "stiff_vibrations_per_cm": [1526, 3502, 3602], "bonded_neighbours_Å": {"N134": "H140 1.01, H137 1.01, Si86 1.73", "H137": "N134 1.01"}, "bader_charges_e": {"N134": -1.65, "H137": 0.41}, "gap_eV": {"r²SCAN+rVV10": 3.7, "HSE06-D3(BJ)": 4.14}, "band_edges_from_the_vacuum_eV": {"r²SCAN+rVV10": {"highest_filled": -4.24, "lowest_empty": -0.54}, "HSE06-D3(BJ)": {"highest_filled": -4.87, "lowest_empty": -0.73}}, "dipole_e_Å": 0.75}, {"state": "the arriving gas", "is": "a molecule of AlC₅H₁₃O", "lengths_Å": {"Al160–O172": 1.7}, "bonded_neighbours_Å": {"Al160": "O172 1.70, C161 1.94, C165 1.95", "O172": "C170 1.42, Al160 1.70"}, "bader_charges_e": {"Al160": 2.29, "O172": -1.39}, "homo_lumo_gap_eV": {"r²SCAN+rVV10": 5.95, "HSE06-D3(BJ)": 6.39}}, {"state": "the adsorbed complex", "is": "a minimum off the path, the lowest that was found with the gas whole, which may lie at another site", "energy_eV": -1.87, "lengths_Å": {"Al160–O172": 1.77, "Al160–N152": 1.98, "Al160–H158": 2.44}, "bonded_neighbours_Å": {"N152": "H158 1.02, H155 1.03, Si92 1.79, Al160 1.98", "H158": "N152 1.02", "Al160": "O172 1.77, C161 1.98, C165 1.98, N152 1.98", "O172": "C170 1.42, Al160 1.77"}, "bader_charges_e": {"N152": -1.76, "H158": 0.45, "Al160": 2.36, "O172": -1.37, "sum over the atoms from the gas": -0.02}, "gap_eV": {"r²SCAN+rVV10": 4.0, "HSE06-D3(BJ)": 4.56}, "dipole_e_Å": 0.11, "other_bonds_since_the_reactants": "N152–Al160 formed"}, {"state": "the path's start", "is": "a minimum", "energy_eV": -1.7, "lengths_Å": {"H137–O172": 2.38, "Al160–N134": 1.98, "N134–H137": 1.02, "Al160–O172": 1.77}}, {"state": "the saddle", "is": "a saddle", "energy_eV": -0.76, "lengths_Å": {"H137–O172": 1.13, "Al160–N134": 1.91, "N134–H137": 1.46, "Al160–O172": 1.91}, "angles_deg": {"N134–H137–O172": 137, "Al160–O172–H137": 75, "H137–N134–Al160": 69, "O172–Al160–N134": 78}, "imaginary_wavenumber_per_cm": 778, "bonded_neighbours_Å": {"N134": "H140 1.03, Si86 1.73, Al160 1.91", "H137": "O172 1.13, Al160 1.95", "Al160": "N134 1.91, O172 1.91, H137 1.95, C165 1.96, C161 1.97", "O172": "H137 1.13, C170 1.44, Al160 1.91"}, "bader_charges_e": {"N134": -1.95, "H137": 0.58, "Al160": 2.34, "O172": -1.32}, "gap_eV": {"r²SCAN+rVV10": 3.79, "HSE06-D3(BJ)": 4.25}, "dipole_e_Å": 0.54}, {"state": "the path's end", "is": "a minimum", "energy_eV": -1.07, "lengths_Å": {"H137–O172": 0.98, "Al160–N134": 1.82, "N134–H137": 2.97, "Al160–O172": 1.98}, "bonded_neighbours_Å": {"N134": "H140 1.02, Si86 1.70, Al160 1.82", "H137": "O172 0.98", "Al160": "N134 1.82, C165 1.97, C161 1.98, O172 1.98", "O172": "H137 0.98, C170 1.47, Al160 1.98"}, "bader_charges_e": {"N134": -2.02, "H137": 0.66, "Al160": 2.36, "O172": -1.3}, "gap_eV": {"r²SCAN+rVV10": 3.66, "HSE06-D3(BJ)": 4.12}, "dipole_e_Å": 0.66}, {"state": "the surface after the step", "is": "a minimum", "lengths_Å": {"Al160–N134": 1.78}, "bonded_neighbours_Å": {"N134": "H140 1.03, Si86 1.72, Al160 1.78", "Al160": "N134 1.78, C161 1.95, C165 1.95"}, "bader_charges_e": {"N134": -2.03, "Al160": 2.28}, "gap_eV": {"r²SCAN+rVV10": 3.63, "HSE06-D3(BJ)": 4.12}, "band_edges_from_the_vacuum_eV": {"r²SCAN+rVV10": {"highest_filled": -4.43, "lowest_empty": -0.8}, "HSE06-D3(BJ)": {"highest_filled": -5.02, "lowest_empty": -0.9}}, "dipole_e_Å": 0.6}, {"state": "the leaving gas", "is": "a molecule of C₃H₈O", "lengths_Å": {"H137–O172": 0.96}, "stiff_vibrations_per_cm": [1329, 1383, 2947, 3778], "bonded_neighbours_Å": {"H137": "O172 0.96", "O172": "H137 0.96, C170 1.43"}, "bader_charges_e": {"H137": 0.6, "O172": -1.16}, "homo_lumo_gap_eV": {"r²SCAN+rVV10": 6.27, "HSE06-D3(BJ)": 6.87}}]}, "structures": {"about": "Positions in Å of the reacting groups and the atoms that hold them, with the vacuum along +z. The slab is periodic in its plane, so two bonded atoms may be printed a cell apart. The minima and saddles are r²SCAN+rVV10's.", "the path's start": "Si86 1.54 9.84 12.97; N134 1.99 8.88 14.40; H137 2.99 8.68 14.31; H140 1.57 7.95 14.26; Al160 2.08 9.30 16.34; C161 1.91 7.48 17.08; H162 2.05 7.42 18.17; H163 2.63 6.78 16.64; H164 0.91 7.07 16.88; C165 0.73 10.58 16.99; H166 -0.21 10.60 16.42; H167 1.09 11.61 17.05; H168 0.45 10.30 18.02; C169 5.24 8.72 17.64; C170 4.72 10.08 17.18; C171 4.23 10.92 18.35; O172 3.73 9.93 16.20; H173 6.12 8.83 18.28; H174 5.50 8.11 16.78; H175 4.47 8.20 18.21; H176 5.57 10.63 16.71; H177 3.87 11.89 18.01; H178 3.40 10.41 18.86; H179 5.03 11.08 19.09", "the saddle": "Si86 1.51 9.81 13.04; N134 1.95 8.93 14.47; H137 3.06 9.35 15.32; H140 1.93 7.93 14.22; Al160 1.40 9.06 16.29; C161 1.20 7.26 17.09; H162 1.42 7.25 18.16; H163 1.84 6.51 16.61; H164 0.17 6.91 16.98; C165 0.15 10.43 16.94; H166 -0.68 10.65 16.27; H167 0.65 11.38 17.16; H168 -0.29 10.09 17.89; C169 4.71 7.90 16.96; C170 4.37 9.37 17.12; C171 4.13 9.76 18.57; O172 3.19 9.71 16.37; H173 5.67 7.68 17.44; H174 4.79 7.62 15.91; H175 3.94 7.27 17.43; H176 5.18 9.98 16.71; H177 3.89 10.82 18.64; H178 3.30 9.18 18.98; H179 5.02 9.56 19.17", "the path's end": "Si86 1.55 9.79 13.05; N134 2.08 8.91 14.40; H137 4.87 8.74 15.41; H140 1.87 7.93 14.19; Al160 2.39 9.02 16.19; C161 1.81 7.33 17.04; H162 2.02 7.19 18.10; H163 2.24 6.47 16.50; H164 0.72 7.23 16.93; C165 1.94 10.71 17.08; H166 0.85 10.87 16.98; H167 2.41 11.60 16.65; H168 2.14 10.73 18.16; C169 5.48 7.04 17.33; C170 5.24 8.54 17.35; C171 4.64 9.05 18.64; O172 4.37 8.91 16.24; H173 6.18 6.76 18.12; H174 5.89 6.72 16.37; H175 4.53 6.51 17.50; H176 6.19 9.06 17.16; H177 4.49 10.13 18.60; H178 3.68 8.56 18.84; H179 5.32 8.82 19.46"}, "run_times": ["search for the step's paths with the learned potential PET-MAD and D3(BJ) (179 atoms): 8,499 s on 16 vCPUs (AMD EPYC).", "first guesses at the step's saddles with the learned potential PET-MAD and D3(BJ) (179 atoms): 557 s on 16 vCPUs (Intel Xeon).", "searches for saddles and their ends with a learned potential, and not DFT, 3 runs (179 atoms): 25 to 338 s each on one shared H100.", "relaxations with a learned potential, and not DFT, 2 runs (167 to 179 atoms): 55 to 61 s each on one shared H100.", "checks of the proposed structures with the learned potential PET-MAD and D3(BJ), 2 runs (179 atoms): 78 to 633 s each on 8 vCPUs (AMD EPYC).", "search for the lowest product with the learned potential PET-MAD and D3(BJ) (179 atoms): 848 s on 16 vCPUs (AMD EPYC).", "single points of a molecule or a capped cluster in HSE06-D3(BJ), ωB97M-V, r²SCAN+rVV10, in a triple-zeta basis, in PySCF, 4 runs (12 to 22 atoms): 67 to 187 s each on 8 vCPUs (AMD EPYC, Intel Xeon).", "single points of a molecule or a capped cluster in HSE06-D3(BJ), ωB97M-V, r²SCAN+rVV10, in a triple-zeta basis, in PySCF, 3 runs (34 atoms): 280 to 335 s each on 16 vCPUs (AMD EPYC, Intel Xeon)."]}